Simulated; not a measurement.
{"formula": "GdTl", "space_group": "P4/mmm", "property": "surface energy and work function", "of": {"face": "(1 0 0)", "terminations": ["Gd, with Tl at 1.74 Å beneath it as cut", "Tl, with Gd at 1.74 Å beneath it as cut"]}, "method": {"name": "r²SCAN on a slab", "program": "dft", "known_error": "In our r²SCAN tests on four faces of Fe and Ni, work functions were 0.25 to 1.0 eV too low, and Fe's mean surface energy matched measurement; other magnets' are untested."}, "notes": ["The slab was started in the crystal's magnetic order, and no other was tried at the face.", "The surface stress is rough: in our test on one face of a metal, it went from 0.8 to 1.9 N/m with the mesh and the thickness.", "The moments are sizes, for each element's outermost atoms, however deep those lie. Each is within a sphere whose radius is about 0.4 of its atom's shortest bond, so a change in that bond at the face changes the value by that alone.", "The cut breaks 25.4 Gd–Tl (3.34 Å), 6.3 Gd–Gd (3.48 Å) and 6.3 Tl–Tl (3.48 Å) bonds per nm², for the two new faces together.", "The slab's two sides differ, so its energy and stress are their means, and any pair of numbers is in the order of the terminations.", "The slab is bare and stoichiometric. A learned potential (PET-OMat, with Tb for Gd) chose its cut and starting positions, from which r²SCAN relaxed it, with its middle held. A reconstruction may have been missed, and no other thickness was tried.", "The values leave out spin–orbit coupling.", "The remaining notes are on the crystal's structure and ground state.", "r²SCAN can choose the wrong magnetic order in a metal."], "caution": "The crystal's structure or ground state is in some doubt; see the notes after the results.", "structure": {"cell": {"a": 3.482, "c": 4.523}, "sites": [["Gd", "1a", 0, 0, 0], ["Tl", "1d", 0.5, 0.5, 0.5]], "relaxed_in": "r²SCAN", "starting_structure": "a calculated one from the Materials Project", "slab": {"atoms": 12, "thickness_A": 10.4, "surface_cell": {"a": 3.48, "b": 9.05, "gamma": 90.0}}}, "values": {"mean_surface_energy_J_per_m2": 1.09, "work_function_eV": [2.86, 4.23], "mean_tensile_surface_stress_averaged_over_directions_N_per_m": 0.4, "outer_atoms_move_out_from_slab_middle_A": [{"Gd": -0.14}, {"Tl": -0.09}], "moment_within_spheres_of_topmost_atoms_μB": [{"Gd": 7.57}, {"Gd": 7.41}], "their_moment_within_spheres_in_the_crystal_μB": [{"Gd": 7.45}, {"Gd": 7.45}]}, "ground_state": {"method": "r²SCAN", "program": "dft", "energy_above_hull_meV_per_atom": 0, "magnetic_order": "antiferromagnetic"}, "notes_on_the_results": {"notes": ["Another cut of this face gives 1.11 J/m².", "The remaining notes are on the crystal's structure and ground state.", "The crystal's relaxation began in space group Pm-3m with 2 atoms in the primitive cell, and didn't keep that symmetry.", "Learned potentials relaxed some other structures of this formula and put them higher, and DFT didn't calculate them, so one may still be lower."]}, "run_times": {"this_property": ["The learned potential PET-OMat, first guess at the structure, which DFT may not use (4 atoms): 9 s on 4 vCPUs (AMD EPYC).", "The learned potential PET-OMat, screening and relaxations of candidate slabs, 4 runs (at most 96 atoms): from 15 s (1 face) to 59 s (12 faces) on 16 vCPUs, summing to 1.9 min.", "r²SCAN relaxation in a fixed cell (16 atoms, 44 k-points, spin-polarised, cell with vacuum, 5 steps): 66 s on 16 vCPUs (Intel Xeon).", "r²SCAN single point (16 atoms, 80 k-points, spin-polarised, cell with vacuum): 4 s on one H100 GPU.", "r²SCAN single point (4 atoms, 1,920 k-points, spin-polarised): 45 s on 4 vCPUs (Intel Xeon 6975P-C).", "r²SCAN relaxation in a fixed cell, 4 runs (spin-polarised, cell with vacuum): from 33 s (8 atoms, 121 k-points, 4 steps) to 2.5 min (24 atoms, 22 k-points, 5 steps) on 16 vCPUs, summing to 4.5 min.", "r²SCAN single point, 3 runs (spin-polarised): from 25 s (4 atoms, 2,048 k-points) to 75 s (8 atoms, 256 k-points, cell with vacuum) on 4 vCPUs (Intel Xeon), summing to 2.2 min.", "r²SCAN single point, 5 runs (spin-polarised): from 18 s (8 atoms, 912 k-points) to 2.4 min (24 atoms, 48 k-points, cell with vacuum) on 16 vCPUs, summing to 4.2 min.", "Together these used 3.4 vCPU-hours and 4 s of an H100.", "These runs were for 5 cuts of its faces together."]}}